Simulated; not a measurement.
{"formula": "Cu2ZnSnS4", "space_group": "I-4", "property": "point defect", "of": {"defect": "Sn on Zn's site"}, "method": {"name": "HSE06 supercell at one k-point, with the atoms held where r²SCAN left them after a search in PBEsol, and corrected for its size", "program": "VASP 6.6.1, with our DFT code for the band gap and the permittivities, and pydefect 0.10.1 for the correction", "known_error": "This sort of defect wasn't checked systematically, but donors' levels deeper than 0.1 eV were 0.3 eV from measured ones on average, and anion vacancies' 0.5 eV."}, "notes": ["Charges from +2 to 0 were calculated, in a supercell of 48 atoms whose images lie 10.1 Å apart. There, at one mean-value k-point, away from Γ, VASP relaxed eight defect structures with PBEsol, and then, with r²SCAN, the best at each charge that the defect held. A relaxation stops, often at its first step in the second functional, once it is predicted to gain under 4 meV more in the first or 8 meV in the second, and that gain is counted. One that runs out of steps may have up to 50 meV left. The size correction (after Kumagai and Oba) uses a static permittivity of 10.8 to 11.3 by axis, from our DFT code's perturbation theory with r²SCAN. That functional gives this crystal a direct gap of only 0.48 eV, so the permittivity is a rough one, from a coarse k-mesh that avoids the points of high symmetry.", "VASP then ran HSE06 on three of the defect's structures and on the perfect cell, with the atoms held. Those are the states that were stable in r²SCAN or might become so, and the hybrid hasn't tested any other charge. The valence-band top is the perfect cell's highest level, moved by r²SCAN's step from its k-point to the true top, and the gap of 1.3 eV is HSE06's by our DFT code. These values leave out spin–orbit coupling, which hardly changes the ground state's gap.", "Only the nearest neighbours are listed, so longer bonds may be left out.", "The remaining notes are on the crystal's structure and ground state.", "r²SCAN puts Cu's and Ag's filled d levels too high, so such a compound's gap is typically 0.6 to 1.1 eV too narrow, and can close."], "caution": "Some of these results are doubtful; see the notes after them.", "values": {"host_band_gap_eV": 1.31, "stable_charges": [2, 1, 0], "further_charges_may_be_stable": true, "transition_levels": [{"charges": "+2/+1", "above_valence_band_eV": 0.59, "below_conduction_band_eV": 0.72}, {"charges": "+1/0", "above_valence_band_eV": 0.79, "below_conduction_band_eV": 0.52}]}, "structure": {"cell": {"a": 5.414, "c": 10.823}, "sites": [["Cu", "2a", 0, 0, 0], ["Cu", "2c", 0, 0.5, 0.25], ["Zn", "2b", 0, 0, 0.5], ["Sn", "2d", 0, 0.5, 0.75], ["S", "8g", 0.2422, 0.2642, 0.3791]], "relaxed_in": "r²SCAN", "starting_structure": "a measured one from the Crystallography Open Database"}, "ground_state": {"method": "r²SCAN", "program": "our DFT code", "energy_above_hull_meV_per_atom": 2, "magnetic_order": "none"}, "notes_on_the_results": {"notes": ["As the Fermi level rises through the gap, the defect's charge goes from +2 to +1, then 0. (+2/+1) lies 0.59 eV above the valence-band top and 0.72 eV below the conduction-band bottom. (+1/0) lies 0.79 eV above the valence-band top and 0.52 eV below the conduction-band bottom. No negative state was found to be stable in the gap.", "Counting from the valence-band top, the study from r²SCAN's energies, in the same gap, has (+2/+1) at 0.62 eV; (+1/0) at 0.89 eV.", "At a charge of +2, it has 4 S at 2.45 Å, where Zn had 4 S at 2.34 Å. At a charge of +1, with one unpaired electron and 82% of the atoms' spin on one Sn and four S, it has 4 S at 2.60 Å, where Zn had 4 S at 2.34 Å. At a charge of 0, it has 4 S at 2.70 to 2.75 Å, where Zn had 4 S at 2.34 Å, and lies 0.3 Å off the site.", "No run was made at a negative charge, since the search stops where PBEsol shows no level of the defect's own for more electrons, so such a state isn't ruled out.", "The charge +1 is stable by only 0.10 eV, which is within this method's error, so it may not be stable at all."]}, "run_times": {"this_property": ["Our DFT code, HSE06 single point with band energies (8 atoms, 5×5×5 k-mesh, bands at 1 k-point): 61 s on 16 vCPUs (AMD EPYC).", "Our DFT code, r²SCAN single point with band energies (8 atoms, 128 k-points, bands at 4 k-points): 10 s on 4 vCPUs (AMD EPYC).", "Our DFT code, r²SCAN DFPT permittivity and Born charges with their ground state (8 atoms, 4×4×4 k-mesh): 4.4 min on 4 vCPUs (AMD EPYC).", "Our DFT code, r²SCAN DFPT Γ-point phonons with their ground state (8 atoms, 4×4×4 k-mesh): 4.3 min on 16 vCPUs (AMD EPYC).", "pydefect, finite-size charge corrections, 15 runs: 2 to 4 s each on 4 vCPUs, summing to 46 s.", "Its runs, timed or not, include those on the perfect crystal, and the semilocal search for the defect's structures."]}}